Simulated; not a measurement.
{"formula": "CoTe2", "space_group": "P-3m1", "property": "optical response and colour of a metal", "method": {"name": "r²SCAN+rVV10", "program": "dft", "known_error": "In our tests on 21 metals, its reflectance near 633 nm missed the measured one by 4 percentage points in the median, but by 19 to 28 in copper, TiN and AuAl₂, and in an earlier test by 38 in VN."}, "notes": ["The spectrum is that of independent particles, without local fields or spin–orbit coupling. The free electrons' damping isn't calculated, but taken as 0.1 eV. The transitions between bands are smeared by 0.1 eV, and their lifetimes, which would smooth peaks and dips, are left out.", "A reflectance is a flat surface's at normal incidence, and the colour is that of its mirror reflection in daylight. They and ε are means over polarisations. The film is free-standing and has that mean ε, and the sunlight is AM1.5G. The sphere is far smaller than the wavelength, and a value for a range is a mean over photon energy. The dip is the lowest clear local minimum from 390 to 750 nm, and its place is only rough.", "Local fields would change ε most for light polarised perpendicular to its layers.", "The lowest plasmon is taken as the first energy at which ε₁ rises through zero with an ε₂ under 2, or under 5 if that zero is sharp. The strongest peak of energy loss can lie far higher. Over 8 eV ε₁ often grazes zero, so the plasmon can be many eV wide, and another zero could have counted. Its energy hasn't been tested against measurement.", "The remaining notes are on the crystal's structure and ground state.", "A real form can lie above another if it is made at high pressure or temperature. DFT can also misrank two forms, as r²SCAN puts rutile above anatase, and hcp Co above bcc."], "values": {"unscreened_plasma_energy_of_free_electrons_eV": 4.64, "least_unscreened_plasma_energy_over_polarisations_eV": 3.41, "polarisation_of_plasmon_and_onset": "across c", "lowest_plasmon_eV": 19.13, "interband_onset_eV": null, "reflectance_percent": {"450 nm": 51, "550 nm": 55, "633 nm": 53, "650 nm": 52}, "permittivity_at_633_nm": {"ε1": 2.1, "ε2": 21}, "dip_in_reflectance": {"wavelength_nm": 720, "reflectance_percent": 49}, "interband_ε2": {"0.5 eV": 21, "0.75 eV": 25, "1 eV": 28, "1.25 eV": 24, "1.5 eV": 16, "2 eV": 21, "3 eV": 8.4, "5 eV": 6.8}, "colour_CIELAB": {"L*": 79, "a*": -4, "b*": 3, "C*": 5}, "sunlight_absorbed_by_an_opaque_piece_percent": 44, "daylight_through_a_10_nm_film_percent": 23, "width_of_hyperbolic_range_eV": 0.0, "absorption_of_a_small_sphere_in_water_um2_per_um3": {"400 to 700 nm": 18, "700 to 1350 nm": 6.4}, "mean_interband_ε2_from_800_to_2500_nm": 24}, "structure": {"cell": {"a": 3.748, "c": 5.542}, "sites": [["Co", "1a", 0, 0, 0], ["Te", "2d", "1/3", "2/3", 0.2382]], "relaxed_in": "r²SCAN+rVV10", "starting_structure": "a calculated one from the Materials Project"}, "ground_state": {"method": "r²SCAN+rVV10", "program": "dft", "energy_above_hull_meV_per_atom": 21, "magnetic_order": "none"}, "notes_on_the_results": {"notes": ["The free electrons' plasma energy is 4.64 eV (5.1 across c and 3.4 along c). The plasmon is given for light polarised across c, where the crystal conducts best. That polarisation's ε₁ first rises through zero at 1.62 eV, but with an ε₂ of 18 that is too damped to count as a plasmon. The lowest zero that is sharp, or has little loss, is the plasmon at 19.13 eV.", "Up to 8 eV, the mean ε₂ of the transitions between bands has local peaks of 28 at 1.0 eV, 21 at 2.0 eV and 13 at 3.7 eV. For light polarised across c, the ε₂ of the transitions between bands is already over 1 at 0.3 eV, the lowest energy that is looked at, so no onset is given. A clear window, in which it stays under 1 just above the plasmon, is looked for only where the plasmon lies under 5 eV.", "At 633 nm, depending on the polarisation, it reflects 55% across c and 48% along c, a contrast of 7 points.", "Between 0.5 and 5 eV, a small sphere of it in water absorbs with its most prominent peak at 4.12 eV, where its cross-section for each volume is 60 μm² per μm³ and ε is −1.0 + 5.4i for the polarisation that absorbs most. The sphere's plasmon needs ε₁ near −3.5 and a small ε₂.", "From 2.00 eV to 3.81 eV, ε₁ is negative for one polarisation and positive for another, and that is the widest of several such stretches. But to count as hyperbolic it has to be larger in size than ε₂ in both, and no such range is 0.05 eV wide. Within that stretch it comes nearest at 2.94 eV, where ε is −2.9 + 8.4i across c and 3.0 + 8.9i along c.", "The remaining notes are on the crystal's structure and ground state.", "The crystal lies 21 meV per atom above another structure of this formula, a measured one (COD 1011357) in space group Pnnm."]}, "run_times": {"this_property": ["r²SCAN+rVV10 single point with independent-particle optics (3 atoms, 972 k-points, 25 empty bands): 4.2 min on 4 vCPUs (AMD EPYC)."]}}